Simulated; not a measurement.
{"formula": "La3FeC3", "space_group": "Cmcm", "property": "orbital make-up of the electronic states", "method": {"name": "r²SCAN, with Löwdin's projections of the states", "program": "our DFT code", "known_error": "In our tests on 61 crystals, our DFT code and VASP agreed within 0.05 eV on a centre and 1 point on a share nine times in ten, but another choice of orbitals often changes a share by 10 to 60% of itself, and typically moves a centre by 0.1 eV, or by 0.3 for an early metal's d and 0.7 for a metal's p."}, "notes": ["Our DFT code projects the states on free atoms' orbitals, made orthogonal by Löwdin's method, and our own script averages over energy, so counts and shares are approximate.", "A shell's centre is the mean energy of the middle 80% of its filled states, over all its element's atoms, and its marks are the means around their 10% and 90% points. Its count includes its share of the bonds, so a formally empty shell has one too.", "Energies are from the Fermi level, and states are counted down to −12 eV, or −17 for La 5d and C 2p. A shell may have gaps between its marks, so its centre is a mean and needn't be a level. Weight in a distant band can pull a mark far out, and the centre too.", "Densities of states are of both spins, and are converged to about 5%, except beside narrow peaks and in dips. Those at the Fermi level are averaged over about 0.1 eV, so beside a steep edge they take in its tail.", "The rest of the states lies in shells that aren't named, such as most elements' outer s, or in no orbital, as between the atoms. Most metals' empty p shells aren't projected on, so their neighbours' counts and shares take in part of that weight.", "The d shell of La is wide enough to take in part of the neighbours' states, so its weight in the filled states and at the Fermi level can be too high.", "The f shell of La is empty in the free atom, so its count is mixed in from other states, and its weight in the filled states and at the Fermi level depends much on the projection.", "The remaining notes are on the crystal's structure and ground state.", "r²SCAN puts the magnetic metals Cr, Fe and Co too low in energy beside many of their compounds, so one that has been made can seem unstable, most of all where that element is among its competing phases.", "r²SCAN can give a metal moments that are too large, or that the real one lacks, and can choose the wrong order."], "values": {"filled_shells": {"La 5d": {"electrons_per_atom": 2.0, "centre_eV": null, "lower_mark_eV": null, "upper_mark_eV": -0.5}, "La 4f": {"electrons_per_atom": 0.2, "centre_eV": -2.04, "lower_mark_eV": -6.2, "upper_mark_eV": -0.4}, "Fe 3d": {"electrons_per_atom": 6.6, "centre_eV": -3.12, "lower_mark_eV": -5.2, "upper_mark_eV": -1.3}, "C 2p": {"electrons_per_atom": 3.2, "centre_eV": -2.58, "lower_mark_eV": -4.1, "upper_mark_eV": -1.1}}, "states_at_the_fermi_level_per_eV_per_atom": 0.33, "mean_states_per_eV_per_atom_in_ranges_from_the_fermi_level": {"−1.5 to 0 eV": 0.42, "−0.3 to 0 eV": 0.38, "0 to 0.3 eV": 0.48, "0 to 1.5 eV": 0.72}, "shares_at_the_fermi_level_percent": {"La 5d": 51, "C 2p": 21, "Fe 3d": 16, "La 4f": 7, "the rest": 5}, "states_at_the_fermi_level_per_eV_per_atom_of_its_element": {"La 5d": 0.39, "La 4f": 0.055, "Fe 3d": 0.37, "C 2p": 0.16}}, "structure": {"cell": {"a": 8.769, "b": 10.728, "c": 5.537}, "sites": [["La", "4c", 0, 0.1113, 0.25], ["La", "8g", 0.205, 0.3783, 0.25], ["Fe", "4c", 0, 0.7041, 0.25], ["C", "4c", 0, 0.8741, 0.25], ["C", "8g", 0.1892, 0.637, 0.25]], "relaxed_in": "r²SCAN", "starting_structure": "a guess, made by putting other elements into a known structure and scaling its cell"}, "ground_state": {"method": "r²SCAN", "program": "our DFT code", "energy_above_hull_meV_per_atom": 109, "magnetic_order": "antiferromagnetic"}, "notes_on_the_results": {"notes": ["Part of La 5d lies far down, among the s bands, which pull its lower mark down to −9.0 eV, and can pull its centre too, which comes out at −2.75 eV, so neither is given as a value.", "Within 1.5 eV of the Fermi level the density of states, per eV and atom and averaged over about 0.1 eV, is highest (0.96) at +0.90 eV. Within 1.5 eV of the Fermi level it is lowest (0.30) at −0.35 eV."]}, "run_times": {"this_property": ["Our DFT code, r²SCAN single point with density of states (28 atoms, 126 k-points, 600-point k-mesh for the density of states, spin-polarised): 3.3 min on 16 vCPUs (AMD EPYC)."]}}